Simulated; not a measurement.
{"material": "V₂AlC on c-BN(110)", "family": "contacts to nitride semiconductors", "design": {"semiconductor": "c-BN", "face": "(110)", "contact": "V2AlC"}, "name": "V₂AlC on c-BN(110)", "semiconductor": "c-BN", "semiconductor_face": "(110)", "contact": "V2AlC", "contact_structure": "MAX phase", "contact_space_group": "P6_3/mmc", "spin": "none, so any magnetic order is left out", "terminating_element": null, "segregated_element": null, "method": "Periodic cells of alternating semiconductor and contact, each with two interfaces and its own orientation of the contact, which takes the strain. The learned potential PET-MAD chose each cell's endings and arrangement. Our DFT code then relaxed all but the semiconductor's middle in r²SCAN (PAW, 480 eV). A barrier joins r²SCAN's Fermi level to the bulk's HSE06 band edges through the electrostatic potential in that middle, with spin–orbit coupling in the valence edge. It and the interface energy are means of the cell's two interfaces. The interface energy is against the bulk semiconductor and the strained contact, whose strain energy is the learned potential's, at the chemical potentials given, which are in the middle of any range that is left free, and against the pure element for any added atoms. That with no reservoir has each cell at the potentials that favour it least, of those that the two crystals allow. A relaxation has settled once its forces are under 0.12 eV/Å and the next step promises under 0.03 eV, or once they are under 0.35 eV/Å and two steps have gained under 0.03 eV.", "check_against_measurements": {"summary": "This method failed its comparison with measurements on such contacts. Against published electron barriers of 13 contacts on GaN and AlN, it was 1.16 eV off (root mean square), though studies of n-type and p-type layers differ by more than that among themselves. Within one study, the difference between two contacts was 1.00 eV off, which is worse than the 0.42 eV of predicting none. AlGaN₂, BN, most compounds and interface energies are unchecked. That comparison came before the search was made to favour stoichiometric faces, and a rerun of most of its cases was still worse than predicting none. The calculated gaps of GaN and AlN are 3.15 and 5.61 eV, against a measured 3.43 (Liu et al., MRS Proceedings) and 6.02 (Physical Review B 82, 075208, 2010). So these values are this method's, and aren't known to be a real contact's.", "properties": {}}, "notes": ["with one cell, the barrier is that of the arrangement found, and another search could give a different one", "every interface is clean and at 0 K; the search lets the outer 3 to 4 Å of each crystal mix, which for a reactive metal can take up most or all of the contact, as that may be only 11 Å thick", "the search is short and can miss the lowest arrangement, and the barriers have no image lowering or band bending", "the k-mesh is shifted to leave out the zone's centre, so states at a band's very edge aren't sampled; a negative barrier means that the Fermi level lies in the band, and its size is rough", "VASP supplied the band edges' small steps from the k-mesh to the true extrema, and the spin–orbit shift", "in choosing the cells, any more or less N than a stoichiometric face has was priced at whichever end of the semiconductor's range of chemical potentials favours it least"], "electron_barrier_eV": 3.09, "hole_barrier_eV": 2.69, "hse06_band_gap_eV": 5.78, "interface_energy_J_per_m2": 2.37, "interface_energy_with_no_reservoir_J_per_m2": 3.26, "values_are": "means over the cells", "cells_without_a_result": 0, "barrier_standard_error_eV": 0.27, "barrier_standard_error_is": "from the 0.27 eV by which such a contact's cells usually scatter", "chemical_potentials_against_the_elements_eV": {"B": -1.32, "N": -1.32, "V": -0.41, "Al": -0.82, "C": -0.82}, "cells": [{"contact_face": "(0001)", "contact_strains_percent": [2.3, 0.2], "area_angstrom2": 36.9, "formula": "C20Al15B64N64V40", "electron_barrier_eV": 3.09, "hole_barrier_eV": 2.69, "interface_energy_J_per_m2": 2.37, "k_mesh": [6, 4, 1], "largest_force_eV_per_angstrom": 0.232, "relaxation_settled": true, "thickest_mixed_layer_angstrom": 0.0, "contact_atoms": 75, "contact_atoms_over_3.6_angstrom_from_the_semiconductors": 55, "structure_from_the_learned_potential": {"lattice_angstrom": [[-5.11, 0.0, 0.0], [-2.555, -7.227, 0.0], [1.266, 0.379, 44.624]], "species": ["V", "V", "V", "V", "V", "C", "C", "C", "C", "C", "V", "V", "V", "V", "V", "N", "N", "B", "B", "N", "N", "B", "B", "N", "N", "B", "B", "B", "N", "N", "B", "N", "N", "B", "N", "B", "N", "B", "B", "B", "B", "B", "N", "N", "N", "B", "N", "B", "B", "N", "B", "B", "N", "N", "N", "N", "N", "N", "N", "B", "B", "B", "B", "N", "N", "N", "N", "B", "B", "B", "B", "N", "N", "N", "N", "B", "B", "B", "B", "N", "N", "N", "N", "B", "B", "B", "B", "N", "N", "N", "N", "B", "B", "B", "B", "N", "N", "N", "N", "B", "B", "B", "B", "N", "N", "N", "B", "N", "B", "B", "B", "B", "N", "N", "N", "B", "N", "B", "B", "B", "N", "B", "N", "B", "B", "N", "N", "B", "N", "N", "B", "B", "B", "N", "N", "B", "B", "N", "N", "B", "B", "N", "N", "V", "V", "V", "V", "V", "C", "C", "C", "C", "C", "V", "V", "V", "V", "V", "Al", "Al", "Al", "Al", "Al", "V", "V", "V", "V", "V", "C", "C", "C", "C", "C", "V", "V", "V", "V", "V", "Al", "Al", "Al", "Al", "Al", "V", "V", "V", "V", "V", "C", "C", "C", "C", "C", "V", "V", "V", "V", "V", "Al", "Al", "Al", "Al", "Al"], "cartesian_positions_angstrom": [[-4.236, -2.015, -13.63], [-1.723, -0.532, -13.612], [-6.773, -6.335, -13.595], [-4.266, -4.896, -13.594], [-1.706, -3.454, -13.593], [-0.838, -2.0, -12.565], [-3.416, -6.353, -12.518], [-3.416, -0.532, -12.474], [-5.951, -4.886, -12.461], [-3.406, -3.44, -12.449], [-5.126, -0.593, -11.448], [-2.572, -4.946, -11.432], [-2.546, -1.925, -11.415], [-5.112, -3.425, -11.388], [-5.091, -6.285, -11.24], [-5.105, -4.582, -9.599], [-2.552, -0.902, -9.578], [-3.853, -1.737, -9.53], [-1.258, -1.731, -9.515], [-2.555, -4.594, -9.493], [-5.11, -0.895, -9.487], [-3.82, -5.396, -9.474], [-6.395, -5.386, -9.469], [-1.278, -2.73, -8.315], [-3.836, -2.739, -8.317], [-5.112, -3.615, -8.297], [-2.554, -3.614, -8.303], [-5.11, -7.233, -8.288], [-3.835, -6.353, -8.268], [-6.382, -6.348, -8.276], [-2.551, -7.22, -8.264], [-2.562, -0.92, -7.023], [-5.116, -4.521, -7.02], [-3.835, -1.818, -7.012], [-2.558, -4.532, -7.015], [-1.281, -1.816, -7.002], [-5.11, -0.914, -7.002], [-3.838, -5.425, -6.999], [-6.389, -5.429, -6.998], [-5.109, -7.234, -5.734], [-5.114, -3.607, -5.736], [-2.557, -3.622, -5.743], [-3.832, -2.715, -5.748], [-1.286, -2.715, -5.741], [-3.834, -6.326, -5.736], [-2.558, -7.235, -5.724], [-6.391, -6.337, -5.742], [-1.277, -1.808, -4.459], [-3.83, -1.811, -4.459], [-2.556, -0.903, -4.464], [-6.388, -5.426, -4.464], [-3.836, -5.417, -4.454], [-5.115, -4.515, -4.469], [-2.555, -4.517, -4.468], [-5.108, -0.904, -4.46], [-6.387, -6.323, -3.194], [-3.832, -6.323, -3.194], [-3.832, -2.71, -3.194], [-1.278, -2.71, -3.194], [-5.11, -3.613, -3.194], [-2.555, -3.613, -3.194], [-2.555, 0.0, -3.194], [0.0, 0.0, -3.194], [-5.11, -4.517, -1.916], [-2.555, -4.517, -1.916], [-2.555, -0.903, -1.916], [-5.11, -0.903, -1.916], [-3.832, -1.807, -1.916], [-1.278, -1.807, -1.916], [-3.832, -5.42, -1.916], [-6.387, -5.42, -1.916], [-3.832, -2.71, -0.639], [-1.278, -2.71, -0.639], [-3.832, -6.323, -0.639], [-6.387, -6.323, -0.639], [-2.555, 0.0, -0.639], [0.0, 0.0, -0.639], [-2.555, -3.613, -0.639], [-5.11, -3.613, -0.639], [-2.555, -0.903, 0.639], [-5.11, -0.903, 0.639], [-2.555, -4.517, 0.639], [-5.11, -4.517, 0.639], [-3.832, -5.42, 0.639], [-6.387, -5.42, 0.639], [-1.278, -1.807, 0.639], [-3.832, -1.807, 0.639], [-3.832, -6.323, 1.916], [-6.387, -6.323, 1.916], [-1.278, -2.71, 1.916], [-3.832, -2.71, 1.916], [-2.555, -3.613, 1.916], [-5.11, -3.613, 1.916], [0.0, 0.0, 1.916], [-2.555, 0.0, 1.916], [-2.555, -4.517, 3.194], [-5.11, -4.517, 3.194], [-5.11, -0.903, 3.194], [-2.555, -0.903, 3.194], [-1.278, -1.807, 3.194], [-3.832, -1.807, 3.194], [-6.387, -5.42, 3.194], [-3.832, -5.42, 3.194], [-3.838, -6.32, 4.463], [-3.831, -2.705, 4.468], [-1.276, -2.708, 4.466], [-5.107, -3.613, 4.46], [-6.387, -6.315, 4.471], [-2.554, -7.225, 4.467], [-2.552, -3.612, 4.459], [-5.114, -7.228, 4.459], [-3.83, -5.42, 5.729], [-5.108, -4.52, 5.739], [-2.551, -4.516, 5.746], [-2.555, -0.912, 5.745], [-3.836, -1.81, 5.74], [-5.108, -0.905, 5.755], [-1.27, -1.804, 5.732], [-6.383, -5.418, 5.736], [-5.106, -3.608, 6.994], [-3.832, -6.33, 6.999], [-2.556, -3.606, 7.005], [-3.833, -2.706, 7.016], [-5.108, -7.228, 7.007], [-2.558, -7.229, 7.016], [-6.391, -6.331, 7.024], [-1.276, -2.703, 7.024], [-3.834, -5.408, 8.256], [-2.554, -4.532, 8.28], [-5.114, -4.529, 8.271], [-6.388, -5.417, 8.295], [-1.277, -1.798, 8.305], [-3.833, -1.791, 8.307], [-2.552, -0.908, 8.323], [-5.115, -0.912, 8.327], [-2.569, -3.571, 9.476], [-5.097, -3.574, 9.479], [-3.839, -6.3, 9.488], [-3.833, -2.771, 9.499], [-5.098, -7.14, 9.526], [-2.581, -7.141, 9.54], [-6.391, -6.307, 9.585], [-1.278, -2.767, 9.604], [-6.372, -4.457, 11.242], [-1.287, -1.598, 11.387], [-3.83, -0.1, 11.419], [-3.855, -3.116, 11.438], [-3.854, -5.988, 11.451], [-4.692, -1.611, 12.452], [-2.124, -3.057, 12.462], [-2.145, -5.929, 12.475], [-4.701, -4.522, 12.52], [-2.121, -0.17, 12.564], [-2.988, -1.624, 13.595], [-5.55, -3.066, 13.596], [-2.945, -4.504, 13.598], [-5.561, -5.93, 13.613], [-0.409, -0.185, 13.631], [-3.836, -5.946, 15.764], [-6.401, -4.503, 15.771], [-3.845, -3.063, 15.762], [-1.29, -1.625, 15.766], [-3.838, -0.176, 15.772], [-5.536, -5.954, 17.93], [-2.984, -4.508, 17.93], [-5.537, -3.062, 17.93], [-2.983, -1.62, 17.93], [-0.428, -0.172, 17.927], [-2.128, -0.172, 19.039], [-2.128, -5.953, 19.039], [-4.683, -4.507, 19.041], [-2.128, -3.062, 19.041], [-4.683, -1.616, 19.04], [-3.827, -5.953, 20.151], [-6.383, -4.508, 20.151], [-3.828, -3.062, 20.152], [-1.273, -1.616, 20.151], [-3.828, -0.171, 20.15], [-5.523, -5.954, 22.31], [-2.968, -4.509, 22.31], [-5.523, -3.063, 22.31], [-2.968, -1.618, 22.31], [-0.412, -0.173, 22.31], [-3.83, -5.96, 24.472], [-6.385, -4.515, 24.471], [-3.83, -3.069, 24.472], [-1.275, -1.624, 24.473], [-3.83, -0.179, 24.472], [-2.13, -0.178, 25.584], [-2.131, -5.959, 25.582], [-4.685, -4.514, 25.582], [-2.131, -3.068, 25.582], [-4.686, -1.624, 25.583], [-5.54, -5.959, 26.693], [-2.982, -4.513, 26.693], [-5.539, -3.07, 26.693], [-2.984, -1.623, 26.696], [-0.427, -0.178, 26.694], [-3.85, -5.954, 28.848], [-6.403, -4.514, 28.857], [-3.848, -3.076, 28.853], [-1.287, -1.627, 28.847], [-3.84, -0.171, 28.855]]}, "structure_relaxed_in_r2scan": {"lattice_angstrom": [[-5.11, 0.0, 0.0], [-2.555, -7.227, 0.0], [1.26, 0.316, 44.577]], "species": ["V", "V", "V", "V", "V", "C", "C", "C", "C", "C", "V", "V", "V", "V", "V", "N", "N", "B", "B", "N", "N", "B", "B", "N", "N", "B", "B", "B", "N", "N", "B", "N", "N", "B", "N", "B", "N", "B", "B", "B", "B", "B", "N", "N", "N", "B", "N", "B", "B", "N", "B", "B", "N", "N", "N", "N", "N", "N", "N", "B", "B", "B", "B", "N", "N", "N", "N", "B", "B", "B", "B", "N", "N", "N", "N", "B", "B", "B", "B", "N", "N", "N", "N", "B", "B", "B", "B", "N", "N", "N", "N", "B", "B", "B", "B", "N", "N", "N", "N", "B", "B", "B", "B", "N", "N", "N", "B", "N", "B", "B", "B", "B", "N", "N", "N", "B", "N", "B", "B", "B", "N", "B", "N", "B", "B", "N", "N", "B", "N", "N", "B", "B", "B", "N", "N", "B", "B", "N", "N", "B", "B", "N", "N", "V", "V", "V", "V", "V", "C", "C", "C", "C", "C", "V", "V", "V", "V", "V", "Al", "Al", "Al", "Al", "Al", "V", "V", "V", "V", "V", "C", "C", "C", "C", "C", "V", "V", "V", "V", "V", "Al", "Al", "Al", "Al", "Al", "V", "V", "V", "V", "V", "C", "C", "C", "C", "C", "V", "V", "V", "V", "V", "Al", "Al", "Al", "Al", "Al"], "cartesian_positions_angstrom": [[-4.232, -1.924, -13.637], [-1.706, -0.452, -13.606], [-6.767, -6.24, -13.634], [-4.254, -4.811, -13.613], [-1.689, -3.346, -13.6], [-0.812, -1.903, -12.56], [-3.386, -6.259, -12.546], [-3.413, -0.432, -12.485], [-5.952, -4.797, -12.494], [-3.405, -3.35, -12.48], [-5.1, -0.476, -11.46], [-2.561, -4.844, -11.461], [-2.53, -1.86, -11.431], [-5.098, -3.345, -11.401], [-5.076, -6.159, -11.286], [-5.114, -4.575, -9.607], [-2.553, -0.922, -9.604], [-3.87, -1.729, -9.536], [-1.243, -1.738, -9.516], [-2.554, -4.552, -9.497], [-5.109, -0.879, -9.493], [-3.808, -5.362, -9.492], [-6.416, -5.365, -9.487], [-1.269, -2.723, -8.308], [-3.838, -2.719, -8.323], [-5.109, -3.616, -8.307], [-2.553, -3.595, -8.312], [-5.108, -7.228, -8.319], [-3.836, -6.333, -8.295], [-6.384, -6.333, -8.296], [-2.556, -7.206, -8.287], [-2.554, -0.914, -7.034], [-5.11, -4.52, -7.029], [-3.838, -1.801, -7.026], [-2.551, -4.513, -7.016], [-1.271, -1.806, -7.019], [-5.111, -0.901, -7.014], [-3.83, -5.412, -7.015], [-6.385, -5.413, -7.013], [-5.109, -7.231, -5.748], [-5.108, -3.618, -5.753], [-2.556, -3.613, -5.745], [-3.837, -2.709, -5.753], [-1.272, -2.714, -5.748], [-3.836, -6.324, -5.746], [-2.557, -7.228, -5.745], [-6.385, -6.326, -5.747], [-1.28, -1.807, -4.469], [-3.831, -1.809, -4.47], [-2.556, -0.905, -4.471], [-6.386, -5.422, -4.469], [-3.833, -5.423, -4.468], [-5.108, -4.515, -4.473], [-2.556, -4.518, -4.469], [-5.11, -0.905, -4.472], [-6.387, -6.323, -3.194], [-3.832, -6.323, -3.194], [-3.832, -2.71, -3.194], [-1.278, -2.71, -3.194], [-5.11, -3.613, -3.194], [-2.555, -3.613, -3.194], [-2.555, 0.0, -3.194], [0.0, 0.0, -3.194], [-5.11, -4.517, -1.916], [-2.555, -4.517, -1.916], [-2.555, -0.903, -1.916], [-5.11, -0.903, -1.916], [-3.832, -1.807, -1.916], [-1.278, -1.807, -1.916], [-3.832, -5.42, -1.916], [-6.387, -5.42, -1.916], [-3.832, -2.71, -0.639], [-1.278, -2.71, -0.639], [-3.832, -6.323, -0.639], [-6.387, -6.323, -0.639], [-2.555, 0.0, -0.639], [0.0, 0.0, -0.639], [-2.555, -3.613, -0.639], [-5.11, -3.613, -0.639], [-2.555, -0.903, 0.639], [-5.11, -0.903, 0.639], [-2.555, -4.517, 0.639], [-5.11, -4.517, 0.639], [-3.832, -5.42, 0.639], [-6.387, -5.42, 0.639], [-1.278, -1.807, 0.639], [-3.832, -1.807, 0.639], [-3.832, -6.323, 1.916], [-6.387, -6.323, 1.916], [-1.278, -2.71, 1.916], [-3.832, -2.71, 1.916], [-2.555, -3.613, 1.916], [-5.11, -3.613, 1.916], [0.0, 0.0, 1.916], [-2.555, 0.0, 1.916], [-2.555, -4.517, 3.194], [-5.11, -4.517, 3.194], [-5.11, -0.903, 3.194], [-2.555, -0.903, 3.194], [-1.278, -1.807, 3.194], [-3.832, -1.807, 3.194], [-6.387, -5.42, 3.194], [-3.832, -5.42, 3.194], [-3.833, -6.327, 4.468], [-3.836, -2.711, 4.472], [-1.28, -2.707, 4.47], [-5.115, -3.611, 4.466], [-6.394, -6.323, 4.473], [-2.556, -7.228, 4.469], [-2.556, -3.613, 4.471], [-5.116, -7.226, 4.473], [-3.833, -5.425, 5.745], [-5.114, -4.52, 5.741], [-2.554, -4.52, 5.748], [-2.559, -0.91, 5.749], [-3.836, -1.81, 5.751], [-5.113, -0.905, 5.749], [-1.281, -1.807, 5.75], [-6.389, -5.426, 5.754], [-5.114, -3.614, 7.017], [-3.837, -6.328, 7.014], [-2.554, -3.609, 7.017], [-3.835, -2.714, 7.019], [-5.109, -7.233, 7.021], [-2.561, -7.229, 7.03], [-6.387, -6.339, 7.034], [-1.279, -2.713, 7.029], [-3.835, -5.406, 8.288], [-2.552, -4.535, 8.297], [-5.116, -4.534, 8.298], [-6.387, -5.43, 8.319], [-1.283, -1.807, 8.309], [-3.834, -1.794, 8.318], [-2.554, -0.921, 8.312], [-5.118, -0.921, 8.33], [-2.588, -3.565, 9.486], [-5.093, -3.562, 9.493], [-3.833, -6.312, 9.492], [-3.837, -2.754, 9.502], [-5.079, -7.168, 9.52], [-2.593, -7.16, 9.541], [-6.388, -6.35, 9.609], [-1.288, -2.772, 9.61], [-6.36, -4.377, 11.286], [-1.273, -1.562, 11.412], [-3.813, -0.074, 11.438], [-3.846, -3.062, 11.466], [-3.83, -5.927, 11.465], [-4.689, -1.57, 12.486], [-2.127, -3.018, 12.5], [-2.144, -5.878, 12.493], [-4.672, -4.48, 12.55], [-2.098, -0.124, 12.572], [-2.975, -1.568, 13.609], [-5.54, -3.034, 13.62], [-2.943, -4.461, 13.64], [-5.547, -5.899, 13.615], [-0.407, -0.145, 13.646], [-3.852, -5.912, 15.782], [-6.397, -4.469, 15.788], [-3.85, -3.022, 15.779], [-1.298, -1.586, 15.78], [-3.84, -0.134, 15.786], [-5.533, -5.922, 17.934], [-2.978, -4.476, 17.934], [-5.534, -3.03, 17.936], [-2.979, -1.586, 17.934], [-0.423, -0.14, 17.932], [-2.123, -0.14, 19.038], [-2.124, -5.921, 19.039], [-4.679, -4.475, 19.04], [-2.124, -3.032, 19.041], [-4.679, -1.584, 19.04], [-3.824, -5.921, 20.144], [-6.378, -4.476, 20.145], [-3.824, -3.029, 20.146], [-1.269, -1.584, 20.145], [-3.823, -0.139, 20.144], [-5.508, -5.926, 22.298], [-2.953, -4.48, 22.296], [-5.508, -3.034, 22.297], [-2.952, -1.589, 22.298], [-0.398, -0.144, 22.296], [-3.826, -5.924, 24.449], [-6.382, -4.478, 24.448], [-3.826, -3.033, 24.448], [-1.271, -1.587, 24.449], [-3.827, -0.143, 24.449], [-2.127, -0.144, 25.554], [-2.126, -5.925, 25.554], [-4.682, -4.481, 25.552], [-2.127, -3.034, 25.554], [-4.681, -1.59, 25.554], [-5.537, -5.927, 26.659], [-2.983, -4.481, 26.657], [-5.537, -3.037, 26.658], [-2.981, -1.591, 26.661], [-0.426, -0.147, 26.658], [-3.848, -5.925, 28.801], [-6.411, -4.477, 28.81], [-3.86, -3.041, 28.809], [-1.292, -1.59, 28.803], [-3.859, -0.141, 28.808]]}}], "notes_on_the_results": {"notes": ["the search could add or remove atoms at the chemical potentials given, as if from a reservoir, and the interface energy includes what that gained; had the two crystals been their only source, with pure elements left over, the same cells would give 3.26 J/m², or less if those elements reacted in turn"]}, "run_times": ["structure search with the learned potential PET-MAD (203 atoms): 1,269 s on 16 vCPUs (AMD EPYC).", "r²SCAN relaxation in our DFT code (203 atoms): 422 s on 16 vCPUs (AMD EPYC).", "r²SCAN single point in our DFT code (203 atoms): 1,590 s on 16 vCPUs (Intel Xeon)."]}